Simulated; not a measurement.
{"formula": "C2H7NaO4S2", "space_group": "Pna2_1", "property": "one free layer's structure and bands, and the energy to peel it off the crystal", "method": {"name": "r²SCAN+rVV10, with HSE06 for the gap that is marked so", "program": "dft", "known_error": "In our tests its exfoliation energies lay within the wide scatter of measurements for three crystals and 35% under the one measurement for a fourth, the gaps of 11 monolayers were on average a fifth narrower than tunnelling spectra give on a substrate (which itself narrows them), and the ionisation energies of three dichalcogenides were within 0.15 eV of the usual values on a substrate, so that with the narrow gaps their affinities came out 0.4 to 0.6 eV too large, while wide-gap BN's ionisation energy was 1.5 eV too small. Those tests were all without HSE06."}, "notes": ["The layers touch through hydrogen atoms and may be held by hydrogen bonds, which hold none of the crystals in our tests.", "The layer's values leave out spin–orbit coupling.", "The shortest contact between the crystal's layers is H–H.", "The layer was relaxed with about 14 Å of vacuum between its images, keeping its symmetry, and wasn't tested for distortions or unstable vibrations. Its cell is converged to about 0.3% by its stress, with any steps made between relaxations in fixed cells.", "The space group and the ground state are the bulk crystal's, as are the sizes of the errors in the later notes, though their warnings about the method hold for the layer too.", "The remaining notes are on the crystal's structure and ground state.", "The gap in r²SCAN+rVV10 is typically 20 to 30% too narrow, by our tests."], "caution": "Some of these results are doubtful; see the notes after them.", "structure": {"free_layer": {"layer_group_in_its_standard_setting": "p11a", "cell": {"a": 4.875, "b": 5.994, "gamma": 90.94}, "columns": ["element", "x", "y", "height_Å"], "atoms": [["Na", 0.0264, 0.9698, -0.295], ["Na", 0.5264, 0.4698, 0.295], ["H", 0.0856, 0.5986, -6.443], ["H", 0.8778, 0.7258, -4.171], ["H", 0.0889, 0.347, -4.034], ["H", 0.4103, 0.4718, -3.6], ["H", 0.1814, 0.85, -3.564], ["H", 0.5719, 0.1015, -1.872], ["H", 0.5574, 0.8456, -1.815], ["H", 0.0574, 0.3456, 1.815], ["H", 0.0719, 0.6015, 1.872], ["H", 0.6814, 0.35, 3.564], ["H", 0.9103, 0.9718, 3.6], ["H", 0.5889, 0.847, 4.034], ["H", 0.3778, 0.2258, 4.171], ["H", 0.5856, 0.0986, 6.443], ["C", 0.1001, 0.7109, -4.155], ["C", 0.1881, 0.4905, -3.551], ["C", 0.6881, 0.9905, 3.551], ["C", 0.6001, 0.2109, 4.155], ["O", 0.6843, 0.9702, -1.938], ["O", 0.8096, 0.4723, -1.671], ["O", 0.2344, 0.2685, -1.322], ["O", 0.2398, 0.6709, -1.2], ["O", 0.7398, 0.1709, 1.2], ["O", 0.7344, 0.7685, 1.322], ["O", 0.3096, 0.9723, 1.671], ["O", 0.1843, 0.4702, 1.938], ["S", 0.2389, 0.7555, -5.822], ["S", 0.1068, 0.4734, -1.817], ["S", 0.6068, 0.9734, 1.817], ["S", 0.7389, 0.2555, 5.822]], "relaxed_in": "r²SCAN+rVV10"}, "bulk_crystal": {"cell": {"a": 23.352, "b": 4.898, "c": 6.035}, "sites": [["Na", "4a", 0.2353, 0.1773, 0], ["H", "4a", 0.0131, 0.9232, -0.007], ["H", "4a", 0.0791, 1.0012, 0.7186], ["H", "4a", 0.0845, 0.2277, 0.3367], ["H", "4a", 0.0804, 0.3285, 0.8399], ["H", "4a", 0.0948, 0.546, 0.4724], ["H", "4a", 0.1699, 0.7152, 0.8771], ["H", "4a", 0.1692, 0.7169, 0.1312], ["C", "4a", 0.0686, 0.2155, 0.6907], ["C", "4a", 0.0996, 0.3252, 0.4888], ["O", "4a", 0.164, 0.8344, 0.0035], ["O", "4a", 0.1825, 0.9664, 0.5026], ["O", "4a", 0.1958, 0.3957, 0.7019], ["O", "4a", 0.1983, 0.3933, 0.3015], ["S", "4a", 0.0088, 0.747, 0.1641], ["S", "4a", 0.1743, 0.261, 0.5]], "relaxed_in": "r²SCAN+rVV10", "starting_structure": "a measured one from the Crystallography Open Database"}}, "values": {"exfoliation_energy_meV_per_Å2": 20.4, "exfoliation_energy_meV_per_atom": 19, "layer_band_gap_eV": 4.84, "layer_gap_is_direct": true, "layer_valence_top_at": "Γ", "layer_conduction_bottom_at": "Γ", "layer_band_gap_hse06_eV": 5.56, "layer_ionisation_energy_eV": 6.14, "layer_electron_affinity_eV": 1.3, "layer_magnetic_order": "none", "layer_thickness_between_outermost_nuclei_Å": 12.89, "layer_strain_when_freed_percent": {"least": -1.4, "greatest": 0.2}, "layer_spacing_in_the_crystal_Å": 11.68, "shortest_contact_between_layers_Å": 2.29}, "ground_state": {"method": "r²SCAN+rVV10", "program": "dft", "energy_above_hull_meV_per_atom": 94, "magnetic_order": "none"}, "notes_on_the_results": {"notes": ["The layer changes its shape when it's freed, with atoms moving by up to 1.0 Å.", "Where the edges lie is less sure than the gap, since other valleys may come close.", "In HSE06, by the DFT code, at the same positions and without spin–orbit coupling, the layer's gap is 5.56 eV, direct or nearly so. The crystal's gap in HSE06 is 5.76 eV.", "The lowest empty level lies so near the vacuum's that it may be a diffuse state, which spreads out from the layer's faces. Its depth, and so the gap and the affinity, can depend much on the functional."]}, "run_times": {"this_property": ["r²SCAN+rVV10 single point, 8 runs: from 12 s (32 atoms, 20 k-points, cell with vacuum) to 30 s (64 atoms, 40 k-points) on 16 vCPUs (AMD EPYC), summing to 2.8 min.", "r²SCAN+rVV10 relaxation in a fixed cell, 6 runs: from 20 s (32 atoms, 20 k-points, cell with vacuum, 7 steps) to 49 s (64 atoms, 40 k-points, 8 steps) on 16 vCPUs (AMD EPYC), summing to 3.1 min.", "r²SCAN+rVV10 single point with band energies, 2 runs (32 atoms, 20 k-points, cell with vacuum): 14 s (bands at 10 k-points) and 30 s (bands at 67 k-points) on 16 vCPUs (AMD EPYC).", "HSE06 single point with band energies (32 atoms, 12 k-points, bands at 1 k-point, cell with vacuum): 23 s on 32 vCPUs (AMD EPYC).", "HSE06 single point (64 atoms, 12 k-points): 25 s on 32 vCPUs (AMD EPYC).", "Together these used 2.2 vCPU-hours."]}}